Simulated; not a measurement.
{"material": "amorphous SiO₂/largely crystalline HfO₂ with an oxide layer of 75% P and 25% Ge", "family": "dipole layers between amorphous silica and largely crystalline hafnia", "design": {"dopant": "P", "codopant": "Ge", "share": 25}, "added_cations_1e14_per_cm2": {"Ge": 1.81, "P": 5.44}, "method": "Learned potentials made this structure. NEP89 quenched the two films, and PET-MAD relaxed them, and then, with every mass set to 25 u, melted the middle of the stack at 5000 K, held it at 3200 K for 4.5 ps, cooled it to 1400 K in 9 ps and then to 100 K, and relaxed it. r²SCAN at 500 eV (PAW, Γ point, dipole correction) then relaxed it for up to 12 steps, towards 0.12 eV/Å. Atoms tagged 0 stayed where the potentials put them, and those tagged 2 moved as one body. The undoped stacks' and crystalline oxides' values were calculated beforehand in the DFT code, with the same PAW files. A threshold shift is the vacuum step of a blank, which is the same stack with a layer of HfO₂, less this stack's. In trials with P alone, no chain of bonds joined the silica to the hafnia in 3 of 16 cells. The shift of such a cell is that of two separate faces with the oxide between them, and not of a bonded gate stack.", "check_against_measurements": "This method missed its check: for six elements, differences between mean shifts were 0.32 V off, where 0.25 was allowed and predicting no change gives 0.44. That supports a large change's direction, and not its size. The other quantities are unchecked. No measured shift was compared for Ge. No measured shift was compared for P.", "limits": "There is no silicon channel, gate metal or fixed charge, and the layer was put at the interface by hand. The potentials have no explicit long-range electrostatics. PET-MAD's energies favour large dipoles more than r²SCAN's do, so it probably exaggerates differences between layers. The slab's free faces can set its gap. The melt's height is fixed by an assumed volume for each oxide, which the added thickness mostly repeats.", "note": "This is one small glass. Its step scatters from glass to glass by 0.6 to 1.2 V, depending on the layer, so only the mean of many is a prediction. A state's shares are as the DFT code divides it among the atoms, and another division would give other shares.", "zero_of_the_shifts": "The blank only adds HfO₂ to HfO₂, which should shift nothing, yet its vacuum step lies 0.26 ± 0.05 V from that of the stack with no layer, for an unknown cause. So the zero of these shifts is unsure by about that much, and those from the blank were mostly more negative than the measured ones. This layer's mean shift is negative from the blank and positive from the stack with no layer, so the calculation doesn't show which way it moves a threshold.", "threshold_shift_of_all_cells_V": {"mean": -0.185, "standard_error": 0.107, "cells": 119, "mean_from_the_stack_with_no_layer": 0.08}, "r2SCAN": {"vacuum_step_hafnia_less_silica_eV": -0.141, "slab_gap_eV": 4.194, "highest_filled_state_shares": {"O": 0.95, "Si": 0.0, "Hf": 0.05, "Ge": 0.0, "P": 0.0}, "lowest_empty_state_shares": {"O": 0.51, "Si": 0.04, "Hf": 0.32, "Ge": 0.12, "P": 0.02}, "threshold_shift_V": -0.607, "largest_force_left_eV_per_angstrom": 0.095, "dopants": {"Ge": {"effective_coordination_number": 4.4, "oxygen_bond_angstrom": 1.781, "share_of_its_oxygens_on_Si": 0.0, "share_of_its_oxygens_on_Hf": 0.88}, "P": {"effective_coordination_number": 3.94, "oxygen_bond_angstrom": 1.539, "share_of_its_oxygens_on_Si": 0.0, "share_of_its_oxygens_on_Hf": 0.91}}, "Si_O_Si_bridges": 48, "oxygens_on_one_Si": 0, "O_O_bonds": 0}, "structure_from_the_learned_potentials": {"cell_angstrom": [10.5, 10.5, 30.0], "elements": "O Si Si O Si Si O O O O O O O O Si Si O Si O O Si O Si O O O O O O O O O Si Si Si Si O Si O O O O O O O O O Si Si Si O O Si O Si Si Si O O Si O Si O O O O O O O O Si O O O O Hf O Hf Hf O O Hf O O Hf O O O O O O O O O Hf O O O O Hf Hf O Hf Hf Hf O O Hf O Hf O O Hf Hf Hf O Hf O Hf Hf O Hf O O O O O O O O O O O O Hf O O Hf O O Hf Hf O O O Ge O O Ge P P P O O O O O O O P O O O O O O O O O P P", "tags": "001111010100100111101010100001111000001110011111100001000101111000001001212112212111211222221112121212211222212222211212111111122121111222211212111111111111111111111111111", "positions_angstrom": [[3.792, 8.636, 7.643], [7.759, 6.128, 5.91], [9.794, 1.092, 9.377], [5.521, 9.433, 12.257], [0.061, 8.679, 8.915], [2.115, 9.474, 11.027], [2.529, 9.743, 5.714], [4.09, 5.277, 9.847], [0.84, 8.974, 7.517], [9.672, 7.337, 8.988], [9.82, 1.981, 8.045], [0.315, 0.647, 6.026], [1.096, 8.598, 10.151], [5.934, 2.507, 5.62], [5.158, 8.145, 8.384], [5.813, 0.478, 11.824], [8.147, 3.408, 11.826], [3.189, 1.163, 9.061], [4.549, 1.461, 12.146], [5.305, 6.587, 8.002], [0.863, 1.392, 11.892], [7.894, 6.068, 7.521], [4.857, 5.3, 11.281], [7.062, 10.428, 5.574], [6.536, 3.034, 9.682], [6.581, 5.103, 5.462], [7.075, 1.338, 7.772], [5.059, 8.904, 5.336], [7.426, 7.683, 5.501], [5.088, 8.295, 9.973], [3.105, 8.504, 11.807], [6.093, 0.514, 10.23], [7.479, 4.1, 10.495], [0.003, 4.905, 6.049], [1.467, 10.311, 6.799], [2.9, 5.617, 5.843], [6.392, 8.9, 7.642], [5.436, 4.038, 5.927], [4.157, 4.047, 12.041], [4.804, 6.716, 12.078], [8.569, 1.393, 10.371], [0.161, 3.307, 5.896], [8.515, 2.015, 5.723], [6.449, 5.182, 11.068], [1.333, 10.367, 12.146], [0.577, 1.521, 10.293], [3.201, 2.485, 10.031], [8.422, 1.823, 11.922], [6.097, 1.599, 9.019], [7.073, 1.446, 6.153], [10.377, 5.223, 7.648], [4.625, 1.343, 8.351], [3.629, 8.592, 6.007], [8.656, 4.857, 9.67], [6.535, 8.962, 6.003], [9.963, 1.967, 6.425], [4.356, 5.309, 8.267], [2.018, 2.443, 12.288], [9.2, 5.596, 5.328], [3.506, 2.619, 11.634], [3.04, 10.412, 10.083], [4.671, 8.238, 11.539], [9.66, 10.012, 9.106], [1.372, 5.433, 5.375], [4.016, 4.548, 5.256], [2.956, 5.472, 7.468], [5.168, 4.098, 7.542], [2.117, 0.875, 7.872], [9.886, 1.506, 12.688], [3.246, 7.139, 5.435], [9.157, 5.873, 8.501], [7.183, 1.012, 12.574], [4.327, 7.47, 24.744], [2.983, 1.893, 16.716], [0.83, 10.285, 24.699], [6.104, 10.305, 20.571], [3.068, 3.426, 18.88], [0.829, 3.665, 23.209], [4.33, 8.916, 23.222], [8.73, 4.872, 15.879], [6.081, 5.08, 22.728], [2.693, 4.598, 20.341], [7.674, 9.011, 20.95], [4.406, 0.689, 19.557], [4.328, 3.664, 23.211], [7.018, 1.456, 20.844], [7.42, 10.372, 18.696], [6.081, 10.33, 22.738], [0.828, 5.03, 24.684], [7.827, 10.284, 24.699], [7.831, 5.031, 24.684], [2.579, 5.079, 22.728], [7.843, 4.198, 21.052], [0.659, 10.076, 16.163], [2.815, 10.11, 20.513], [7.826, 2.226, 24.74], [1.796, 6.18, 19.222], [7.826, 7.471, 24.743], [6.0, 3.429, 19.17], [6.078, 6.326, 24.314], [10.0, 0.574, 14.961], [4.327, 2.224, 24.742], [0.829, 8.918, 23.225], [9.733, 3.468, 16.869], [7.882, 2.676, 19.634], [2.58, 2.55, 22.927], [9.579, 7.804, 22.933], [7.829, 8.918, 23.223], [9.578, 10.33, 22.743], [5.833, 4.902, 20.547], [6.078, 7.803, 22.931], [2.578, 10.331, 22.74], [9.578, 6.325, 24.314], [9.577, 1.083, 24.323], [2.578, 6.326, 24.314], [2.668, 8.61, 19.111], [9.638, 5.143, 20.534], [0.829, 2.227, 24.739], [8.894, 8.9, 19.394], [6.078, 1.079, 24.321], [4.245, 5.91, 19.762], [7.347, 5.895, 15.123], [7.754, 7.885, 15.422], [1.087, 8.905, 20.991], [9.302, 2.291, 15.382], [1.178, 3.737, 16.277], [1.573, 1.164, 20.046], [9.578, 2.551, 22.929], [4.333, 10.282, 24.696], [4.462, 9.169, 21.16], [4.33, 5.03, 24.685], [1.419, 1.754, 14.77], [0.8, 4.196, 21.001], [9.193, 4.278, 18.79], [3.53, 6.969, 18.051], [9.58, 5.079, 22.727], [6.077, 2.551, 22.928], [7.828, 3.666, 23.21], [2.579, 7.805, 22.932], [4.314, 3.753, 21.191], [4.452, 2.246, 18.126], [2.579, 1.081, 24.322], [5.376, 7.859, 18.192], [0.829, 7.471, 24.743], [5.935, 0.933, 17.06], [1.081, 7.746, 19.636], [3.278, 3.654, 14.968], [9.871, 7.105, 20.208], [0.821, 8.413, 16.537], [4.467, 4.446, 15.742], [0.205, 1.336, 19.369], [7.398, 0.675, 17.314], [9.292, 9.339, 13.949], [5.448, 5.043, 14.716], [0.326, 2.063, 18.052], [10.295, 7.534, 15.372], [8.706, 6.751, 13.608], [9.719, 2.043, 20.291], [8.288, 0.023, 16.282], [6.685, 7.031, 18.161], [2.382, 7.73, 16.588], [6.57, 6.054, 17.007], [6.908, 6.314, 19.507], [10.115, 10.432, 19.127], [7.905, 7.92, 17.994], [8.075, 2.065, 17.69], [0.113, 8.137, 18.149], [3.829, 5.528, 16.616], [5.188, 3.435, 16.593], [2.155, 2.69, 15.711], [9.02, 7.947, 14.526]]}, "structure_after_r2SCAN": {"cell_angstrom": [10.5, 10.5, 30.0], "elements": "O Si Si O Si Si O O O O O O O O Si Si O Si O O Si O Si O O O O O O O O O Si Si Si Si O Si O O O O O O O O O Si Si Si O O Si O Si Si Si O O Si O Si O O O O O O O O Si O O O O Hf O Hf Hf O O Hf O O Hf O O O O O O O O O Hf O O O O Hf Hf O Hf Hf Hf O O Hf O Hf O O Hf Hf Hf O Hf O Hf Hf O Hf O O O O O O O O O O O O Hf O O Hf O O Hf Hf O O O Ge O O Ge P P P O O O O O O O P O O O O O O O O O P P", "tags": "001111010100100111101010100001111000001110011111100001000101111000001001212112212111211222221112121212211222212222211212111111122121111222211212111111111111111111111111111", "positions_angstrom": [[3.792, 8.636, 7.643], [7.759, 6.128, 5.91], [9.769, 1.085, 9.377], [5.483, 9.43, 12.255], [0.038, 8.691, 8.906], [2.094, 9.475, 11.029], [2.529, 9.743, 5.714], [4.069, 5.284, 9.841], [0.84, 8.974, 7.517], [9.662, 7.342, 8.972], [9.82, 1.981, 8.045], [0.315, 0.647, 6.026], [1.059, 8.625, 10.148], [5.934, 2.507, 5.62], [5.158, 8.145, 8.384], [5.768, 0.472, 11.821], [8.126, 3.405, 11.806], [3.186, 1.155, 9.064], [4.499, 1.45, 12.132], [5.305, 6.587, 8.002], [0.814, 1.362, 11.933], [7.894, 6.068, 7.521], [4.822, 5.292, 11.281], [7.062, 10.428, 5.574], [6.518, 3.04, 9.671], [6.581, 5.103, 5.462], [7.075, 1.338, 7.772], [5.059, 8.904, 5.336], [7.426, 7.683, 5.501], [5.085, 8.288, 9.971], [3.078, 8.472, 11.774], [6.066, 0.511, 10.229], [7.459, 4.107, 10.487], [0.003, 4.905, 6.049], [1.467, 10.311, 6.799], [2.9, 5.617, 5.843], [6.392, 8.9, 7.642], [5.436, 4.038, 5.927], [4.113, 4.037, 12.023], [4.789, 6.706, 12.082], [8.522, 1.398, 10.338], [0.161, 3.307, 5.896], [8.515, 2.015, 5.723], [6.413, 5.171, 11.061], [1.327, 10.349, 12.166], [0.539, 1.469, 10.321], [3.164, 2.479, 10.024], [8.377, 1.818, 11.892], [6.095, 1.597, 9.022], [7.073, 1.446, 6.153], [10.377, 5.223, 7.648], [4.625, 1.343, 8.351], [3.629, 8.592, 6.007], [8.639, 4.868, 9.669], [6.535, 8.962, 6.003], [9.963, 1.967, 6.425], [4.356, 5.309, 8.267], [1.97, 2.428, 12.29], [9.2, 5.596, 5.328], [3.453, 2.608, 11.634], [3.032, 10.402, 10.083], [4.65, 8.227, 11.534], [9.619, 10.014, 9.063], [1.372, 5.433, 5.375], [4.016, 4.548, 5.256], [2.956, 5.472, 7.468], [5.168, 4.098, 7.542], [2.117, 0.875, 7.872], [9.806, 1.449, 12.664], [3.246, 7.139, 5.435], [9.157, 5.873, 8.501], [7.133, 1.025, 12.554], [3.891, 7.449, 24.712], [2.577, 1.869, 16.698], [0.393, 10.264, 24.667], [5.673, 10.303, 20.564], [2.651, 3.418, 18.845], [0.393, 3.644, 23.177], [3.893, 8.895, 23.19], [8.316, 4.84, 15.806], [5.645, 5.059, 22.696], [2.256, 4.563, 20.326], [7.231, 8.994, 20.911], [3.986, 0.67, 19.527], [3.892, 3.643, 23.18], [6.579, 1.461, 20.813], [7.033, 10.398, 18.67], [5.645, 10.309, 22.706], [0.392, 5.009, 24.652], [7.39, 10.263, 24.667], [7.395, 5.01, 24.652], [2.143, 5.058, 22.696], [7.415, 4.169, 21.002], [0.276, 10.031, 16.142], [2.384, 10.076, 20.473], [7.39, 2.205, 24.708], [1.349, 6.147, 19.215], [7.39, 7.45, 24.711], [5.568, 3.408, 19.142], [5.642, 6.305, 24.282], [9.617, 0.533, 14.95], [3.891, 2.203, 24.71], [0.393, 8.897, 23.193], [9.319, 3.445, 16.826], [7.455, 2.654, 19.586], [2.143, 2.529, 22.895], [9.143, 7.782, 22.901], [7.392, 8.896, 23.191], [9.141, 10.309, 22.711], [5.398, 4.886, 20.52], [5.642, 7.782, 22.9], [2.142, 10.31, 22.708], [9.142, 6.304, 24.282], [9.141, 1.062, 24.292], [2.142, 6.305, 24.282], [2.219, 8.588, 19.056], [9.211, 5.118, 20.509], [0.392, 2.206, 24.707], [8.457, 8.874, 19.368], [5.642, 1.058, 24.289], [3.8, 5.886, 19.742], [6.932, 5.87, 15.08], [7.316, 7.889, 15.362], [0.667, 8.866, 20.963], [8.944, 2.266, 15.315], [0.773, 3.699, 16.229], [1.156, 1.143, 19.981], [9.142, 2.53, 22.897], [3.896, 10.261, 24.664], [4.026, 9.151, 21.121], [3.894, 5.009, 24.653], [1.067, 1.715, 14.719], [0.36, 4.156, 20.97], [8.797, 4.247, 18.752], [3.081, 6.924, 18.029], [9.143, 5.058, 22.695], [5.641, 2.53, 22.896], [7.391, 3.644, 23.178], [2.143, 7.784, 22.9], [3.887, 3.734, 21.159], [4.037, 2.228, 18.121], [2.142, 1.06, 24.29], [4.924, 7.808, 18.121], [0.392, 7.45, 24.711], [5.52, 0.891, 17.017], [0.633, 7.722, 19.597], [2.888, 3.622, 14.939], [9.428, 7.082, 20.184], [0.38, 8.358, 16.508], [4.069, 4.413, 15.72], [-0.214, 1.281, 19.306], [6.986, 0.67, 17.274], [8.898, 9.322, 13.907], [5.042, 5.005, 14.683], [-0.121, 1.986, 17.97], [9.842, 7.502, 15.34], [8.275, 6.754, 13.55], [9.285, 1.978, 20.22], [7.896, 0.016, 16.255], [6.248, 7.012, 18.112], [1.922, 7.64, 16.551], [6.188, 6.038, 16.952], [6.469, 6.285, 19.45], [9.731, 10.361, 19.083], [7.439, 7.94, 17.958], [7.634, 2.084, 17.614], [-0.343, 8.069, 18.104], [3.435, 5.496, 16.59], [4.79, 3.406, 16.571], [1.766, 2.662, 15.68], [8.588, 7.934, 14.484]]}, "run_times": ["melt and quench of 2 cells with the learned potential PET-MAD, 64 runs (171 atoms): 2,592 to 8,457 s each on 4 vCPUs (AMD EPYC, Intel Xeon).", "r²SCAN relaxation, 127 runs (171 atoms): 116 to 1,870 s each on 16 vCPUs (AMD EPYC, Intel Xeon).", "HSE06 single point, 4 runs (171 atoms): 499 to 594 s each on 16 vCPUs (AMD EPYC)."]}